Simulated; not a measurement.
{"formula": "Rh2Ga2Ge", "space_group": "P-3m1", "property": "orbital make-up of the electronic states", "method": {"name": "r²SCAN, with Löwdin's projections of the states", "program": "our DFT code", "known_error": "In our tests on 61 crystals, our DFT code and VASP agreed within 0.05 eV on a centre and 1 point on a share nine times in ten, but another choice of orbitals often changes a share by 10 to 60% of itself, and typically moves a centre by 0.1 eV, or by 0.3 for an early metal's d and 0.7 for a metal's p."}, "notes": ["Our DFT code projects the states on free atoms' orbitals, made orthogonal by Löwdin's method, and our own script averages over energy, so counts and shares are approximate.", "A shell's centre is the mean energy of the middle 80% of its filled states, over all its element's atoms, and its marks are the means around their 10% and 90% points. Its count includes its share of the bonds, so a formally empty shell has one too.", "Energies are from the Fermi level, and states are counted down to −12 eV, or −17 for Ga 4s, Ga 4p, Ge 4s and Ge 4p. A shell may have gaps between its marks, so its centre is a mean and needn't be a level. Weight in a distant band can pull a mark far out, and the centre too.", "Densities of states are of both spins, and are converged to about 5%, except beside narrow peaks and in dips. Those at the Fermi level are averaged over about 0.1 eV, so beside a steep edge they take in its tail.", "The rest of the states lies in shells that aren't named, such as most elements' outer s, or in no orbital, as between the atoms. Most metals' empty p shells aren't projected on, so their neighbours' counts and shares take in part of that weight."], "values": {"filled_shells": {"Rh 4d": {"electrons_per_atom": 8.4, "centre_eV": -2.88, "lower_mark_eV": -5.5, "upper_mark_eV": -1.0}, "Ga 4s": {"electrons_per_atom": 1.0, "centre_eV": -7.11, "lower_mark_eV": -9.4, "upper_mark_eV": -3.3}, "Ga 4p": {"electrons_per_atom": 2.0, "centre_eV": -3.82, "lower_mark_eV": -8.7, "upper_mark_eV": -0.7}, "Ge 4s": {"electrons_per_atom": 1.3, "centre_eV": -9.53, "lower_mark_eV": -11.1, "upper_mark_eV": -4.0}, "Ge 4p": {"electrons_per_atom": 2.5, "centre_eV": -4.33, "lower_mark_eV": -7.4, "upper_mark_eV": -1.1}}, "states_at_the_fermi_level_per_eV_per_atom": 0.45, "mean_states_per_eV_per_atom_in_ranges_from_the_fermi_level": {"−1.5 to 0 eV": 0.56, "−0.3 to 0 eV": 0.51, "0 to 0.3 eV": 0.45, "0 to 1.5 eV": 0.24}, "shares_at_the_fermi_level_percent": {"Rh 4d": 50, "Ga 4p": 20, "Ge 4p": 11, "Ga 4s": 9, "Ge 4s": 6, "the rest": 5}, "states_at_the_fermi_level_per_eV_per_atom_of_its_element": {"Rh 4d": 0.56, "Ga 4s": 0.099, "Ga 4p": 0.22, "Ge 4s": 0.13, "Ge 4p": 0.25}}, "structure": {"cell": {"a": 4.132, "c": 5.244}, "sites": [["Rh", "2d", "1/3", "2/3", 0.1508], ["Ga", "2d", "1/3", "2/3", 0.6306], ["Ge", "1a", 0, 0, 0]], "relaxed_in": "r²SCAN", "starting_structure": "a calculated one from the Alexandria database"}, "ground_state": {"method": "r²SCAN", "program": "our DFT code", "energy_above_hull_meV_per_atom": 82, "magnetic_order": "none"}, "notes_on_the_results": {"notes": ["Within 1.5 eV of the Fermi level the density of states, per eV and atom and averaged over about 0.1 eV, is highest (0.89) at the lower end of that range. Within 1.5 eV of the Fermi level it is lowest (0.12) at +1.10 eV."]}, "run_times": {"this_property": ["Our DFT code, r²SCAN single point with density of states (5 atoms, 700 k-points, 4,212-point k-mesh for the density of states): 51 s on 4 vCPUs (Intel Xeon)."]}}